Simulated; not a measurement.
{"formula": "Zn3(BO3)(PO4)", "space_group": "Cm", "property": "surface energy and band edges", "of": {"face": "(0 1 0)", "termination": "half a plane of Zn, with BO2 at 0.43 Å beneath it as cut"}, "method": {"name": "r²SCAN on a slab, with HSE06 for the band edges that are marked so", "program": "dft", "known_error": "In our tests on ten faces, ionisation energies were on average 0.4 eV off in HSE06 and 0.8 in r²SCAN, and up to 1.1 and 1.7 too low (MgO), and seven faces' affinities 0.3 and 0.4 eV off on average, and up to 0.9 and 1.2; the surface energy is untested."}, "notes": ["The band edges are the crystal's own, and leave out the face's states in the gap.", "The cut leaves half of one plane on each side, and a face that ends in a whole plane can have very different values.", "The cut breaks 9.7 Zn–O (1.98 to 2.10 Å) bonds per nm², besides 9.7 Zn–O (2.45 to 2.50 Å) contacts, for the two new faces together.", "The slab is bare and stoichiometric. A learned potential (PET-OMat) chose its cut and starting positions, from which r²SCAN relaxed it, with its middle held. A reconstruction may have been missed.", "The remaining notes are on the crystal's structure and ground state.", "The gap in r²SCAN is typically 20 to 30% too narrow, by our tests."], "values": {"surface_energy_J_per_m2": 0.85, "ionisation_energy_eV": 6.7, "electron_affinity_eV": 2.75, "ionisation_energy_hse06_eV": 7.58, "electron_affinity_hse06_eV": 2.27, "gap_at_face_eV": 3.36, "filled_surface_states_above_valence_top_eV": 0.59, "tensile_surface_stress_averaged_over_directions_N_per_m": -0.7, "outer_atoms_move_out_from_slab_middle_A": {"Zn": -0.39}}, "structure": {"cell": {"a": 9.727, "b": 12.738, "c": 4.891, "beta": 119.86}, "sites": [["Zn", "4b", 0, 0.1089, 0], ["Zn", "4b", 0.02, 0.363, 0.9976], ["Zn", "4b", 0.1911, 0.2493, 0.6926], ["B", "4b", 0.3603, 0.287, 0.3623], ["P", "2a", 0.1953, 0, 0.6937], ["P", "2a", 0.6498, 0, 0.6013], ["O", "2a", 0.0482, 0, 0.3604], ["O", "2a", 0.1471, 0, 0.95], ["O", "2a", 0.5678, 0, 0.2373], ["O", "2a", 0.8303, 0, 0.7387], ["O", "4b", 0.0996, 0.4003, 0.7034], ["O", "4b", 0.2087, 0.2825, 0.3156], ["O", "4b", 0.2918, 0.1005, 0.7286], ["O", "4b", 0.3864, 0.2798, 0.1091], ["O", "4b", 0.4886, 0.294, 0.6638]], "relaxed_in": "r²SCAN", "starting_structure": "a measured one from the Crystallography Open Database", "slab": {"atoms": 72, "thickness_A": 19.1, "surface_cell": {"a": 4.89, "b": 8.44, "gamma": 90.3}}}, "ground_state": {"method": "r²SCAN", "program": "dft", "energy_above_hull_meV_per_atom": 5, "magnetic_order": "none"}, "run_times": {"this_property": ["The learned potential PET-OMat, first guess at the structure, which DFT may not use (24 atoms): 12 s on 4 vCPUs (AMD EPYC).", "The learned potential PET-OMat, screening and relaxations of candidate slabs, 4 runs (at most 128 atoms): from 2.4 min (1 face) to 10 min (15 faces) on 16 vCPUs, summing to 21 min.", "r²SCAN relaxation in a fixed cell, 5 runs (cell with vacuum): from 23 s (48 atoms, 8 k-points, 6 steps) to 4.1 min (120 atoms, 25 k-points, 3 steps) on 16 vCPUs (AMD EPYC), summing to 9.3 min.", "r²SCAN single point, 17 runs: from 20 s (24 atoms, 128 k-points) to 8.3 min (120 atoms, 49 k-points, cell with vacuum) on 16 vCPUs (AMD EPYC), summing to 47 min.", "r²SCAN single point, 5 runs: from 30 s (24 atoms, 54 k-points) to 44 s (24 atoms, 70 k-points) on 4 vCPUs (AMD EPYC), summing to 3.0 min.", "r²SCAN single point with band energies, 2 runs (cell with vacuum): 89 s (72 atoms, 15 k-points, bands at 29 k-points) and 9.4 min (120 atoms, 49 k-points, bands at 20 k-points) on 16 vCPUs (AMD EPYC).", "r²SCAN single point with band energies, 2 runs (24 atoms, bands at 1 k-point): 15 s (24 k-points) and 20 s (45 k-points) on 4 vCPUs (AMD EPYC).", "HSE06 single point with band energies (24 atoms, 24 k-points, bands at 3 k-points): 32 s on 16 vCPUs (AMD EPYC).", "HSE06 single point, 2 runs (cell with vacuum): 6.5 min (48 atoms, 6 k-points) and 34 min (72 atoms, 9 k-points) on 16 vCPUs (AMD EPYC).", "Together these used 35 vCPU-hours.", "These runs were for 5 cuts of its faces together."]}}